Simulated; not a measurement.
{"title": "Later ligand exchange, on amorphous SiO₂ with 4.1 OH per nm²: first YCp₃ binds at O–H and loses Cp as CpH; and in this step the grafted group loses Cp as CpH to another O–H", "sort": "later ligand exchange", "process": "Steps of this sort occur in a precursor's half-cycle of atomic layer deposition. These molecules and this surface are one of many combinations that were calculated for comparison, and need not be a working process.", "equation": "O–H* + O–Y(C₅H₅)₂* → (O)₂Y(C₅H₅)* + CpH", "notation": "A star marks what is bound to the surface. The atoms before a grafted atom count the surface's hydrogens that its ligands have taken, and it may be bonded to more. Cp is cyclopentadienyl.", "surface": "amorphous SiO₂ with 4.1 OH per nm², carrying the product of O–H* + YCp₃ → O–Y(C₅H₅)₂* + CpH. Its Y atom is bonded to one O and one OH of the face's own", "molecules": ["YCp₃, tris(cyclopentadienyl)yttrium", "CpH, cyclopentadiene"], "series": [{"series": "on several surfaces: first YCp₃ binds at X–H and loses Cp as CpH; and in this step the grafted group loses Cp as CpH to another X–H", "what_changes": "the surface", "here": "amorphous SiO₂ with 4.1 OH per nm²"}, {"series": "on amorphous SiO₂ with 4.1 OH per nm²: first M(C₅H₅)₃ binds at O–H and loses Cp as CpH; and in this step the grafted group loses Cp as CpH to another O–H", "what_changes": "the central atom M", "here": "Y"}, {"series": "on amorphous SiO₂ with 4.1 OH per nm²: first YL₃ binds at O–H and loses L as HL; and in this step the grafted group loses L as HL to another O–H", "what_changes": "the ligand L", "here": "Cp"}], "method": {"slab": "The slab was cut from a glass that the learned potential PET-MAD-S 1.6 quenched from the melt, and that r²SCAN+rVV10 relaxed to zero stress. Its lower part is held, and the cut bonds there are capped with H or OH. That potential chose which silanols to condense, and annealed the top, and r²SCAN+rVV10 then chose among several forms. This is one patch of 1.5 nm² of one glass, whose sites differ from each other and from other patches'. It has strained small rings, and hollows about 5 Å deep. The first exchange was kept to silanols with another Si's within 3.2 Å, so that a second is in reach. For this record DFT relaxed all but the 34 held atoms of the slab's 121 (YSi₂₉C₁₀H₂₁O₆₀), in a periodic cell of 12.05 by 12.04 Å at 91° (1.45 nm²) that is 27.5 Å high. Any DFT that went into making the slab beforehand, as for its lattice constants, was done in our DFT code, another plane-wave PAW code.", "dft": "Plane-wave PAW DFT in VASP 6.6.1, with a cutoff of 500 eV, the Γ point alone, Gaussian smearing of 0.01 eV and a dipole correction. Each gas is one molecule in a box, at the same cutoff. The PAW datasets are VASP's C_GW_new, H_GW, O_GW_new, Si and Y_sv, whose projectors are applied in real space on slabs. Structures were converged on r²SCAN+rVV10's own forces, to 0.03 eV/Å unless a doubt says otherwise, by our optimiser, in which a learned potential only chooses the next point. Each energy is then a single point from a fresh start, with its total moment held at a whole number. Where a closed shell on a slab had orbitals that polarise easily, or a narrow gap, a start with opposed moments was tried too, and a triplet if that won, if the gap was narrow or, in r²SCAN+rVV10, if one atom had filled and empty levels close together. A molecule with a small gap was tried at other total moments. Other methods began from r²SCAN+rVV10's moments, and on a slab kept an open shell's total. The lowest state is given, and that search can miss a lower one. The values in HSE06-D3(BJ), rev-vdW-DF2 and RPBE are such single points on r²SCAN+rVV10's structures, and not those methods' own minima or saddles. RPBE has no dispersion term, so can put a state that dispersion binds, as it does a large adsorbed molecule, far too high. The values on a finer k-mesh are single points on the same structures. Short launches in RPBE start each run, seed its spins, and print the charges of r²SCAN+rVV10's orbitals, which they then hold still. Their energies and forces, of which VASP can warn, aren't used.", "search": "Paths were searched with the potential PET-MAD (PET-MAD-S 1.6, learned from r²SCAN without spin), with D3(BJ) added. From 9 choices of reacting atoms it relaxed 217 poses with the bonds half made, tried to climb from 32 of them to saddles, and drove the bonds from 20 other starts, and found 50 paths, repeats included. The choices were of these sorts: at an OH bonded to one Si and one Y, with that group's own hydrogen; at an OH bonded to one Si, with that group's own hydrogen; at an OH bonded to one Si and one Y, with the proton of a neighbour, an OH bonded to one Si. A second learned potential made 189 further searches for saddles. The path that is given began as the second potential's proposal. 10 of the lowest paths were then tried in DFT. The record gives one that runs downhill from the gas if there is one, and otherwise the lowest, preferring those without side reactions. Each saddle has a negative curvature in DFT, and was followed down on both sides. A lower path, or another reaction altogether, may exist.", "clusters": "A value “on a cluster” is the slab's in HSE06-D3(BJ), plus the named method's less HSE06-D3(BJ)'s on C10H15O3SiY, which is cut from each structure around the reacting atoms, with H on its 3 cut bonds. A gas is its own cluster. Those runs are PySCF's, all-electron and scalar-relativistic (X2C), with density fitting and no counterpoise correction. The functionals are in x2c-TZVPPall with added diffuse functions, and the VV10 and rVV10 terms are evaluated on densities that were converged without them. Whatever the cluster leaves out, such as most of a molecule's binding by dispersion, stays the hybrid's. As a test of the cut, the change from r²SCAN+rVV10 to HSE06-D3(BJ) in the barrier differs by 0.01 eV between cluster and slab, or 1% of that value. In six other cases, ωB97M-V's values on a cluster lay a mean 0.07 eV (6%) from its values on the whole slab in our DFT code, mostly binding more, and 0.19 eV (25%) for one adsorption.", "zero_point_terms": "They are harmonic, from the vibrations of 16 atoms at and around the reacting bonds, with all the others held. Each is for r²SCAN+rVV10's own states, and needn't suit a method whose value is between others. DFT's are from central differences of 0.03 Å, which soften the turning of an X–H, so that a free H₂'s or HF's reads up to about 200i cm⁻¹. "}, "known_errors": ["This sort of step missed our check against measurements. Against 4 measured apparent activation energies, of silanes with silica's OH and of water with Al–CH₃, with zero-point terms added, r²SCAN+rVV10 was off by 0.27 eV on average (31% of their mean size), and too low in 2. On the same structures the error was 0.26 eV (30%) in HSE06-D3(BJ), 0.28 eV (33%) in rev-vdW-DF2, 0.48 eV (56%) in RPBE. Of 5 differences over 0.3 eV between those cases, r²SCAN+rVV10 had the right sign in 3, and was off by 0.45 eV (55%) on average. One reference was measured in supercritical CO₂, and one is our slope through two measured rates. No barrier of a metal precursor, or on a nitride, was checked. As a rough test of energies, one molecule's ligand exchanges in r²SCAN+rVV10 released this share of a whole cycle's measured heat, which includes the film's condensation: 72% for Al₂O₃. These checks, and any counts of repeated searches, are from calculations in our DFT code, another code. On our DFT code's structures for 81 cases, VASP's barriers and energies differed from that code's by a mean 0.016 eV in r²SCAN+rVV10 (1.4% of their mean size), by 0.009 eV or less in HSE06-D3(BJ) and RPBE (under 1%), and by 0.031 eV in rev-vdW-DF2 (3%). In the 38 quickest of 64 cases that were repeated whole, r²SCAN+rVV10's values differed by a median 0.013 eV (1%). But three of those searches ended with another path or site, and had values up to fourfold, or 1.5 eV, apart.", "In 97 random steps of this kind, searched with one potential, a second search with twice the tries found a path more than 0.1 eV lower, or one with no barrier, in 16, where barriers averaged 0.9 eV. Three slower ones hadn't ended, and neither search can find a mechanism that wasn't among its routes.", "In our DFT code, a finer k-mesh moved barriers and reaction energies by under 0.01 eV on average (under 1%), and by 0.17 eV at most.", "Energies are electronic ones, extrapolated to no smearing, with no zero-point, thermal or entropy terms and no spin–orbit coupling. They hold for this slab and coverage, and the slab's size wasn't varied for this case."], "reacting_bonds": {"site_and_mechanism": "at an OH bonded to one Si and one Y, with the proton of a neighbour, an OH bonded to one Si", "bonds_to_form": ["H95–C112"], "bonds_to_break": ["O94–H95"], "pairs_that_the_search_drew_together": ["H98–O94"], "bonds_free_to_break_or_stay": ["Y101–C112", "Y101–C113", "Y101–C114", "Y101–C115", "Y101–C116", "O96–H98"]}, "outcome": "One saddle was found on the path. The path's largest rise is from the surface before the step to the products apart.", "values": [{"quantity": "barrier", "definition": "The energy of the saddle less that of the surface before the step.", "eV": {"r²SCAN+rVV10": 0.7, "HSE06-D3(BJ)": 0.84, "rev-vdW-DF2": 0.63, "RPBE": 0.76, "ωB97M-V on a cluster": 0.98, "r²SCAN+rVV10 on a finer k-mesh": 0.7}, "agreement": "The slab's 3 methods with dispersion span 0.21 eV, or 30% of r²SCAN+rVV10's value.", "zero_point_term_to_add_eV": {"r²SCAN+rVV10": -0.11}}, {"quantity": "reverse barrier", "definition": "The energy of the saddle less that of the path's end.", "eV": {"r²SCAN+rVV10": 0.64, "HSE06-D3(BJ)": 0.66, "rev-vdW-DF2": 0.61, "RPBE": 0.47, "ωB97M-V on a cluster": 0.85, "r²SCAN+rVV10 on a finer k-mesh": 0.64}, "agreement": "The slab's 3 methods with dispersion span 0.05 eV, or 8% of r²SCAN+rVV10's value.", "zero_point_term_to_add_eV": {"r²SCAN+rVV10": -0.13}}, {"quantity": "largest rise", "definition": "Each method's own largest rise from one state to a later one, between the reactants and the products, among the states that it calculated. In r²SCAN+rVV10 it's from the surface before the step to the products apart.", "eV": {"r²SCAN+rVV10": 1.69, "HSE06-D3(BJ)": 1.66, "rev-vdW-DF2": 1.56, "RPBE": 0.76, "ωB97M-V on a cluster": 1.7, "r²SCAN+rVV10 on a finer k-mesh": 1.69}, "agreement": "The slab's 3 methods with dispersion span 0.13 eV, or 8% of r²SCAN+rVV10's value.", "zero_point_term_to_add_eV": {"r²SCAN+rVV10": -0.04}}, {"quantity": "reaction energy", "definition": "The energy of the products apart less that of the surface before the step. It's negative where the step releases energy. The surface after was relaxed from this path's end, and may not be in its lowest form.", "eV": {"r²SCAN+rVV10": 1.69, "HSE06-D3(BJ)": 1.66, "rev-vdW-DF2": 1.56, "RPBE": 0.65, "ωB97M-V on a cluster": 1.7, "r²SCAN+rVV10 on a finer k-mesh": 1.69}, "agreement": "The slab's 3 methods with dispersion agree on the sign, and span 0.13 eV, or 8% of r²SCAN+rVV10's value. RPBE, without dispersion, has the same sign as r²SCAN+rVV10.", "zero_point_term_to_add_eV": {"r²SCAN+rVV10": -0.04}}, {"quantity": "reaction energy to the lowest product found", "definition": "The same equation's energy, to the lowest product of a separate search over sites and conformers, which a learned potential proposed and DFT relaxed. No path to that product was calculated. This case's series take this value. Its route or site, before it relaxed: at an OH bonded to one Si and one Y, with the proton of a neighbour, an OH bonded to one Si. In it O94 is bonded to H98 and Si72; O96 is bonded to Si72 and Y101; H98 is bonded to O94.", "eV": {"r²SCAN+rVV10": 1.23, "HSE06-D3(BJ)": 1.39, "rev-vdW-DF2": 1.21, "RPBE": 0.68, "r²SCAN+rVV10 on a finer k-mesh": 1.23}, "agreement": "The slab's 3 methods with dispersion agree on the sign, and span 0.18 eV, or 15% of r²SCAN+rVV10's value. RPBE, without dispersion, has the same sign as r²SCAN+rVV10."}, {"quantity": "reaction energy before anything leaves", "definition": "The energy of the path's end less that of the surface before the step.", "eV": {"r²SCAN+rVV10": 0.06, "HSE06-D3(BJ)": 0.17, "rev-vdW-DF2": 0.03, "RPBE": 0.29, "ωB97M-V on a cluster": 0.13, "r²SCAN+rVV10 on a finer k-mesh": 0.06}, "agreement": "The slab's 3 methods with dispersion agree on the sign, and span 0.14 eV. RPBE, without dispersion, has the same sign as r²SCAN+rVV10.", "zero_point_term_to_add_eV": {"r²SCAN+rVV10": 0.01}}, {"quantity": "desorption energy of what leaves", "definition": "The energy of the products apart less that of the path's end. It includes the surface's relaxation afterwards, and no barrier to it was searched for.", "eV": {"r²SCAN+rVV10": 1.63, "HSE06-D3(BJ)": 1.49, "rev-vdW-DF2": 1.53, "RPBE": 0.36, "ωB97M-V on a cluster": 1.57, "r²SCAN+rVV10 on a finer k-mesh": 1.63}, "agreement": "The slab's 3 methods with dispersion agree on the sign, and span 0.14 eV, or 9% of r²SCAN+rVV10's value. RPBE, without dispersion, has the same sign as r²SCAN+rVV10.", "zero_point_term_to_add_eV": {"r²SCAN+rVV10": -0.05}}], "rate_constants": {"about": "log₁₀ of rates in s⁻¹ over one saddle at one site, by harmonic transition-state theory. Each takes its method's energies, and r²SCAN+rVV10's quantum vibrations of the atoms that the zero-point terms cover, with those under 50 cm⁻¹ raised to that. The spread is that of the methods with dispersion. It isn't the whole error, since tunnelling, other paths, anharmonic motion and the other atoms' entropy are left out. None is given where a barrier is too low for the theory, or from a molecule that the method binds by under 3kT. They haven't been checked against measurements, and aren't rates of growth or etching.", "tables": [{"of": "From the surface before the step over the saddle. The products lie above this saddle, so the whole step can be far slower.", "rates": [{"celsius": 100, "log10_per_second": {"r²SCAN+rVV10": 4.4, "HSE06-D3(BJ)": 2.6, "rev-vdW-DF2": 5.3, "RPBE": 3.5, "ωB97M-V on a cluster": 0.6}, "spread_in_decades": 4.7}, {"celsius": 200, "log10_per_second": {"r²SCAN+rVV10": 6.1, "HSE06-D3(BJ)": 4.7, "rev-vdW-DF2": 6.8, "RPBE": 5.4, "ωB97M-V on a cluster": 3.1}, "spread_in_decades": 3.7}, {"celsius": 300, "log10_per_second": {"r²SCAN+rVV10": 7.2, "HSE06-D3(BJ)": 6.0, "rev-vdW-DF2": 7.8, "RPBE": 6.6, "ωB97M-V on a cluster": 4.7}, "spread_in_decades": 3.1}, {"celsius": 400, "log10_per_second": {"r²SCAN+rVV10": 8.0, "HSE06-D3(BJ)": 7.0, "rev-vdW-DF2": 8.5, "RPBE": 7.5, "ωB97M-V on a cluster": 5.9}, "spread_in_decades": 2.6}]}, {"of": "Backwards from the path's end over the saddle. The molecule can desorb instead, so this doesn't rank gases by how readily they react.", "rates": [{"celsius": 100, "log10_per_second": {"r²SCAN+rVV10": 5.6, "HSE06-D3(BJ)": 5.2, "rev-vdW-DF2": 6.0, "RPBE": 7.8, "ωB97M-V on a cluster": 2.7}, "spread_in_decades": 3.3}, {"celsius": 200, "log10_per_second": {"r²SCAN+rVV10": 7.1, "HSE06-D3(BJ)": 6.8, "rev-vdW-DF2": 7.4, "RPBE": 8.8, "ωB97M-V on a cluster": 4.8}, "spread_in_decades": 2.6}, {"celsius": 300, "log10_per_second": {"r²SCAN+rVV10": 8.0, "HSE06-D3(BJ)": 7.8, "rev-vdW-DF2": 8.3, "RPBE": 9.5, "ωB97M-V on a cluster": 6.1}, "spread_in_decades": 2.2}, {"celsius": 400, "log10_per_second": {"r²SCAN+rVV10": 8.7, "HSE06-D3(BJ)": 8.5, "rev-vdW-DF2": 9.0, "RPBE": 10.0, "ωB97M-V on a cluster": 7.1}, "spread_in_decades": 1.9}]}]}, "notes": ["HSE06-D3(BJ)'s exact exchange is on VASP's coarser grid (PRECFOCK = Fast). "], "states": {"about": "All of these are r²SCAN+rVV10's, unless a key names another method. An atom's number is its place in the cell, and a bonded neighbour is any atom within about 1.3 times the sum of the covalent radii, which at a saddle can be a mere contact. Energies count from the surface before the step, with any arriving gas far away. An imaginary wavenumber is from DFT's curvature along a direction that the optimiser's model gave, so its size is roughly a lower limit. Stiff vibrations are the harmonic ones above 1300 cm⁻¹, of the atoms around the reacting bonds alone. A slab's gap and edges are those of the whole thin slab at its k-points, surface states and underside included, so they aren't the material's own. Where a molecule has no bound empty level, its LUMO is a state of its box. The dipole is the whole cell's, and is positive where its positive end is on top. Bader's charges are from VASP's smooth valence density, in basins that critic2 found, and in tests lay up to 0.23 e from those of our DFT code (about 6% of Si's, and 10% of H's). Bader's charges are left out where their basins were doubtful, and on a slab with covalent bonds between like atoms, where their signs can mislead. Hirshfeld's are on another scale, and are usually several times smaller. ", "in_order": [{"state": "the surface before the step", "is": "a minimum", "energy_eV": 0.0, "lengths_Å": {"H95–C112": 4.16, "O94–H95": 0.97, "H98–O94": 3.45, "Y101–C112": 2.65, "Y101–C113": 2.66, "Y101–C114": 2.65, "Y101–C115": 2.66, "Y101–C116": 2.66, "O96–H98": 0.99}, "bonded_neighbours_Å": {"O94": "H95 0.97, Si72 1.60", "H95": "O94 0.97", "O96": "H98 0.99, Si72 1.63, Y101 2.37", "H98": "O96 0.99", "Y101": "O97 2.22, O96 2.37, 10 C at 2.62 to 2.66", "C112": "H117 1.08, C113 1.41, C116 1.42, Y101 2.65", "C113": "H118 1.08, C112 1.41, C114 1.42, Y101 2.66", "C114": "H119 1.08, C115 1.42, C113 1.42, Y101 2.65", "C115": "H120 1.08, C116 1.41, C114 1.42, Y101 2.66", "C116": "H121 1.08, C115 1.41, C112 1.42, Y101 2.66"}, "hirshfeld_charges_e": {"O94": -0.29, "H95": 0.12, "O96": -0.26, "H98": 0.13, "C112": -0.09, "C113": -0.1, "C114": -0.1, "C115": -0.09, "C116": -0.09}, "gap_eV": {"r²SCAN+rVV10": 3.98, "HSE06-D3(BJ)": 4.64}, "band_edges_from_the_vacuum_eV": {"r²SCAN+rVV10": {"highest_filled": -5.91, "lowest_empty": -1.92}, "HSE06-D3(BJ)": {"highest_filled": -6.32, "lowest_empty": -1.68}}, "dipole_e_Å": -0.46}, {"state": "the path's start", "is": "a minimum", "energy_eV": -0.02, "lengths_Å": {"H95–C112": 2.97, "O94–H95": 0.97, "H98–O94": 2.68, "Y101–C112": 2.66, "Y101–C113": 2.64, "Y101–C114": 2.63, "Y101–C115": 2.62, "Y101–C116": 2.66, "O96–H98": 1.01}, "other_bonds_since_the_reactants": "O94–Y101 formed, and O96–Y101 parted"}, {"state": "the saddle", "is": "a saddle", "energy_eV": 0.7, "lengths_Å": {"H95–C112": 1.35, "O94–H95": 1.33, "H98–O94": 2.64, "Y101–C112": 2.74, "Y101–C113": 2.78, "Y101–C114": 2.75, "Y101–C115": 2.74, "Y101–C116": 2.76, "O96–H98": 0.99}, "angles_deg": {"O94–H95–C112": 165, "Y101–C112–H95": 56}, "imaginary_wavenumber_per_cm": 1110, "bonded_neighbours_Å": {"O94": "Si72 1.61, Y101 2.25", "H95": "C112 1.35, Y101 2.29", "O96": "H98 0.99, Si72 1.63", "H98": "O96 0.99", "Y101": "O97 2.16, O94 2.25, H95 2.29, 10 C at 2.62 to 2.78", "C112": "H117 1.09, H95 1.35, C116 1.45, C113 1.45, Y101 2.74", "C113": "H118 1.08, C114 1.38, C112 1.45, Y101 2.78", "C114": "H119 1.08, C113 1.38, C115 1.44, Y101 2.75", "C115": "H120 1.08, C116 1.38, C114 1.44, Y101 2.74", "C116": "H121 1.08, C115 1.38, C112 1.45, Y101 2.76"}, "bader_charges_e": {"O94": -1.46, "H95": 0.39, "O96": -1.5, "H98": 0.67, "Y101": 2.09, "C112": -0.2, "C113": -0.08, "C114": -0.18, "C115": -0.19, "C116": -0.14}, "hirshfeld_charges_e": {"O94": -0.34, "H95": 0.07, "O96": -0.27, "H98": 0.11, "C112": -0.09, "C113": -0.04, "C114": -0.06, "C115": -0.06, "C116": -0.04}, "gap_eV": {"r²SCAN+rVV10": 3.74, "HSE06-D3(BJ)": 4.53}, "dipole_e_Å": -0.17, "other_bonds_since_the_reactants": "O94–Y101 formed, and O96–Y101 parted"}, {"state": "the path's end", "is": "a minimum", "energy_eV": 0.06, "lengths_Å": {"H95–C112": 1.1, "O94–H95": 2.65, "H98–O94": 2.63, "Y101–C112": 2.88, "Y101–C113": 2.79, "Y101–C114": 2.83, "Y101–C115": 2.86, "Y101–C116": 2.85, "O96–H98": 0.98}, "bonded_neighbours_Å": {"O94": "Si72 1.58, Y101 2.10", "H95": "C112 1.10", "O96": "H98 0.98, Si72 1.65", "H98": "O96 0.98", "Y101": "O94 2.10, O97 2.16, 10 C at 2.60 to 2.88", "C112": "H95 1.10, H117 1.10, C113 1.49, C116 1.50, Y101 2.88", "C113": "H118 1.08, C114 1.36, C112 1.49, Y101 2.79", "C114": "H119 1.08, C113 1.36, C115 1.46, Y101 2.83", "C115": "H120 1.08, C116 1.36, C114 1.46, Y101 2.86", "C116": "H121 1.08, C115 1.36, C112 1.50, Y101 2.85"}, "hirshfeld_charges_e": {"O94": -0.43, "H95": 0.05, "O96": -0.28, "H98": 0.11, "C112": -0.07, "C113": -0.02, "C114": -0.03, "C115": -0.03, "C116": -0.02}, "gap_eV": {"r²SCAN+rVV10": 3.11, "HSE06-D3(BJ)": 3.95}, "dipole_e_Å": -0.28, "other_bonds_since_the_reactants": "O94–Y101 formed, and O96–Y101 parted"}, {"state": "the surface after the step", "is": "a minimum", "lengths_Å": {"H98–O94": 2.64, "O96–H98": 0.98}, "stiff_vibrations_per_cm": [3490], "bonded_neighbours_Å": {"O94": "Si72 1.59, Y101 2.07", "O96": "H98 0.98, Si72 1.65", "H98": "O96 0.98", "Y101": "O94 2.07, O97 2.14, C106 2.60, C105 2.60, C102 2.63, C104 2.63, C103 2.64"}, "hirshfeld_charges_e": {"O94": -0.43, "O96": -0.27, "H98": 0.12}, "gap_eV": {"r²SCAN+rVV10": 3.9, "HSE06-D3(BJ)": 4.62}, "band_edges_from_the_vacuum_eV": {"r²SCAN+rVV10": {"highest_filled": -6.3, "lowest_empty": -2.39}, "HSE06-D3(BJ)": {"highest_filled": -6.77, "lowest_empty": -2.15}}, "dipole_e_Å": -0.23, "other_bonds_since_the_reactants": "O94–Y101 formed, and O96–Y101 parted"}, {"state": "the leaving gas", "is": "a molecule of C₅H₆", "lengths_Å": {"H95–C112": 1.1}, "bonded_neighbours_Å": {"H95": "C112 1.10", "C112": "H117 1.10, H95 1.10, C113 1.49, C116 1.50", "C113": "H118 1.08, C114 1.35, C112 1.49", "C114": "H119 1.08, C113 1.35, C115 1.46", "C115": "H120 1.08, C116 1.35, C114 1.46", "C116": "H121 1.08, C115 1.35, C112 1.50"}, "hirshfeld_charges_e": {"H95": 0.06, "C112": -0.07, "C113": -0.05, "C114": -0.06, "C115": -0.06, "C116": -0.05}, "homo_lumo_gap_eV": {"r²SCAN+rVV10": 4.14, "HSE06-D3(BJ)": 4.99}}]}, "structures": {"about": "Positions in Å of the reacting groups and the atoms that hold them, with the vacuum along +z. The slab is periodic in its plane, so two bonded atoms may be printed a cell apart. The minima and saddles are r²SCAN+rVV10's.", "the path's start": "Si72 8.54 5.87 14.57; O94 7.21 6.19 15.52; H95 6.64 6.90 15.18; O96 9.12 4.45 15.03; H98 8.48 3.84 15.52; Y101 5.98 4.56 16.85; C112 4.33 5.06 14.82; C113 3.85 5.80 15.92; C114 3.38 4.89 16.89; C115 3.59 3.58 16.40; C116 4.17 3.69 15.11; H117 4.73 5.46 13.89; H118 3.80 6.88 16.00; H119 2.93 5.14 17.84; H120 3.33 2.66 16.90; H121 4.44 2.86 14.46", "the saddle": "Si72 8.51 5.79 14.58; O94 7.22 5.97 15.54; H95 6.01 5.83 15.02; O96 9.24 4.36 14.86; H98 8.68 3.78 15.44; Y101 6.15 4.54 16.90; C112 4.70 5.57 14.82; C113 4.02 6.08 16.00; C114 3.45 5.01 16.68; C115 3.70 3.81 15.92; C116 4.42 4.14 14.79; H117 4.73 6.14 13.89; H118 4.01 7.12 16.30; H119 2.90 5.07 17.61; H120 3.36 2.82 16.19; H121 4.74 3.47 14.01", "the path's end": "Si72 8.51 5.81 14.63; O94 7.29 5.99 15.63; H95 5.69 4.71 13.95; O96 9.27 4.37 14.83; H98 8.73 3.80 15.43; Y101 6.09 4.64 16.70; C112 4.62 4.72 14.23; C113 4.18 5.87 15.08; C114 3.43 5.40 16.11; C115 3.39 3.94 16.04; C116 4.12 3.52 14.97; H117 4.11 4.78 13.25; H118 4.39 6.91 14.85; H119 2.92 5.99 16.85; H120 2.85 3.31 16.73; H121 4.27 2.50 14.64"}, "run_times": ["search for the lowest product with the learned potential PET-MAD and D3(BJ), 2 runs (121 to 132 atoms): 745 to 863 s each on 16 vCPUs (AMD EPYC).", "first guesses at the step's saddles with the learned potential PET-MAD and D3(BJ), 2 runs (121 to 132 atoms): 411 to 1,067 s each on 16 vCPUs (AMD EPYC, Intel Xeon).", "relaxations with a learned potential, and not DFT, 2 runs (110 to 121 atoms): 10 to 51 s each on one shared H100.", "checks of the proposed structures with the learned potential PET-MAD and D3(BJ), 3 runs (121 to 132 atoms): 76 to 303 s each on 8 vCPUs (AMD EPYC, Intel Xeon).", "search for the step's paths with the learned potential PET-MAD and D3(BJ) (121 atoms): 7,159 s on 16 vCPUs (AMD EPYC).", "searches for saddles and their ends with a learned potential, and not DFT, 3 runs (121 atoms): 38 to 149 s each on one shared H100.", "single points of a molecule or a capped cluster in HSE06-D3(BJ), ωB97M-V, r²SCAN+rVV10, in a triple-zeta basis, in PySCF, 4 runs (19 to 30 atoms): 168 to 416 s each on 16 vCPUs (AMD EPYC, Intel Xeon).", "single points of a molecule or a capped cluster in HSE06-D3(BJ), ωB97M-V, r²SCAN+rVV10, in a triple-zeta basis, in PySCF (11 atoms): 53 s on 8 vCPUs (AMD EPYC)."]}